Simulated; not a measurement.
{"formula": "Rb3ScTa2O8", "space_group": "P-3m1", "property": "effective masses", "method": {"name": "r²SCAN without spin–orbit coupling or phonons, as the bare bands' conductivity masses, averaged over each edge's carriers at 300 K", "program": "The DFT code and BoltzTraP2 26.3.1", "known_error": "We have no test on bands as narrow as its holes', whose masses depend strongly on the functional, and whose real carriers often hop as small polarons, while in our tests the electrons' masses of 12 semiconductors were 8% off HSE06's."}, "notes": ["A carrier's mass is the harmonic mean over directions.", "The distance to the next band is the least at one k-point, among the states within 0.1 eV of the edge.", "Spin–orbit coupling on its heavy atoms can change the masses markedly.", "The remaining notes are on the crystal's structure and ground state.", "In a wide-gap oxide of Ti, V, Nb, Ta, Mo or W, the gap in r²SCAN is typically 0 to 15% below the measured edge of absorption, by our tests."], "structure": {"cell": {"a": 6.037, "c": 7.853}, "sites": [["Rb", "1a", 0, 0, 0], ["Rb", "2d", "1/3", "2/3", 0.3071], ["Sc", "1b", 0, 0, 0.5], ["Ta", "2d", "1/3", "2/3", 0.74], ["O", "2d", "1/3", "2/3", 0.969], ["O", "6i", 0.1653, 0.8347, 0.6582]], "relaxed_in": "r²SCAN", "starting_structure": "a calculated one from the Alexandria database"}, "values": {"electron_mass_mₑ": 1.3, "electron_masses_by_direction_mₑ": {"in the ab plane": 0.99, "along c": 4.2}, "electron_density_of_states_mass_mₑ": 2.3, "effective_density_of_conduction_states_at_300_K_per_cm3": 8.6e+19, "conduction_bottom_at": "Γ", "distance_to_the_next_conduction_band_eV": 0.0, "hole_mass_mₑ": 3.3, "hole_masses_by_direction_mₑ": {"in the ab plane": 3.4, "along c": 3.1}, "hole_density_of_states_mass_mₑ": 8.3, "effective_density_of_valence_states_at_300_K_per_cm3": 6e+20, "valence_top_at": "M", "distance_to_the_next_valence_band_eV": 0.0}, "ground_state": {"method": "r²SCAN", "program": "dft", "energy_above_hull_meV_per_atom": 48, "magnetic_order": "none"}, "notes_on_the_results": {"notes": ["Two bands meet at the conduction bottom, to within 5 meV."]}, "run_times": {"this_property": ["r²SCAN single point with band energies, 2 runs (14 atoms, 36 k-points): 8 s (bands at 1 k-point) and 17 s (bands at 38 k-points) on 4 vCPUs (Intel Xeon).", "r²SCAN single point with band energies, 4 runs (14 atoms, 36 k-points): from 16 s (bands at 263 k-points) to 22 s (bands at 320 k-points) on 16 vCPUs (Intel Xeon), summing to 77 s.", "BoltzTraP2, band interpolation and Boltzmann transport (14 atoms, 8 bands, 494 irreducible k-points): 5 s on 4 vCPUs (AMD EPYC).", "Together these used 23 vCPU-minutes."]}}